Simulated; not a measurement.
{"formula": "Eu2Nb2O7", "space_group": "C2/m", "property": "relaxed structure and formation energy", "method": {"name": "r²SCAN", "program": "dft", "known_error": "On oxides and halides in our tests, it missed measured formation enthalpies by 0.07 eV per atom and volumes by 1% on average. Its competing phases and elements may have used any of our builds. Put on one zero, their energies agreed within 0.13 meV per atom in nine of ten, but about one magnetic run in fifty ended in another state."}, "notes": ["A learned potential took the relaxation's first steps, and DFT finished it. No distortion of lower symmetry was looked for, except any that an order of spins or orbitals brings, so the crystal may be unstable against one.", "The hull is built from a list of measured and predicted phases of these elements, in the same method. Most of those were relaxed by a learned potential and then loosely by DFT, which in a few left the potential's cell as it was.", "In our tests the cohesive energies of 22 transition metals missed by 0.4 eV per atom on average, and a compound carries its elements' errors in proportion.", "A label such as O1 counts that element's sites, in the structure's order.", "The formation energy is relative to distorted bcc Eu (antiferromagnetic in r²SCAN), bcc Nb and O₂ molecules.", "r²SCAN can make the volume of a compound of divalent Eu 5% too small.", "r²SCAN can choose the wrong magnetic order, or give one to a crystal that really has none."], "values": {"formation_energy_eV_per_atom": -3.115, "energy_above_hull_meV_per_atom": 77, "cohesive_energy_eV_per_atom": 6.49, "band_gap_eV": 0.16, "gap_is_direct": false, "least_direct_gap_eV": 0.2, "density_g_per_cm3": 5.26, "volume_Å3_per_atom": 17.27, "magnetic_order": "ferromagnetic", "kind_of_order_is_decided_in_this_method": true, "net_moment_μB_per_formula_unit": 14.0, "dimensions_of_bonding": 3, "is_polar": false, "nearest_neighbours_Å": {"Nb–O": 1.85, "Eu–O": 2.38}, "neighbours": {"Eu": "6 O (2 at 2.38, 2 at 2.44 and 2 at 2.49 Å)", "Nb": "5 O (4 at 1.85 to 1.93 and 1 at 2.36 Å) [distorted NbO₅ trigonal bipyramid]", "O1": "2 Nb at 1.93 Å (180° apart)", "O2": "2 Nb at 1.92 and 2.36 Å and 2 Eu at 2.49 Å", "O3": "1 Nb at 1.85 Å and 2 Eu at 2.38 and 2.44 Å"}, "shortest_distances_of_other_pairs_Å": {"Nb–Nb": 3.41, "Eu–Nb": 3.59, "Eu–Eu": 3.67}, "lowest_mixture_of_other_formulas": [{"formula": "EuNb2O6", "space_group": "Pnma", "share_of_atoms": 0.455, "formation_energy_eV_per_atom": -3.135, "structure_is_by_analogy": true}, {"formula": "Eu7Nb6O21", "space_group": "R-3", "share_of_atoms": 0.343, "formation_energy_eV_per_atom": -3.163, "structure_is_by_analogy": true}, {"formula": "Eu3NbO6", "space_group": "P2_1/c", "share_of_atoms": 0.202, "formation_energy_eV_per_atom": -3.247, "structure_is_from": "the Materials Project"}], "energy_above_that_mixture_meV_per_atom": 53}, "structure": {"cell": {"a": 6.89, "b": 10.099, "c": 5.577, "beta": 101.64}, "sites": [["Eu", "4g", 0, 0.313, 0], ["Nb", "4i", 0.2502, 0, 0.3942], ["O", "2c", 0, 0, 0.5], ["O", "4i", 0.4321, 0, 0.7042], ["O", "8j", 0.2261, 0.1542, 0.2112]], "relaxed_in": "r²SCAN", "before_relaxation": {"source": "a calculated one from the Alexandria database", "space_group": "C2/m", "cell": {"a": 6.969, "b": 10.167, "c": 5.638, "beta": 101.46}, "sites": [["Eu", "4g", 0, 0.3132, 0], ["Nb", "4i", 0.2503, 0, 0.3937], ["O", "2c", 0, 0, 0.5], ["O", "4i", 0.4312, 0, 0.7057], ["O", "8j", 0.226, 0.1552, 0.2086]]}}, "notes_on_the_results": {"notes": ["Through its 6 O, Eu shares edges with 3 Eu and 2 Nb, and corners with 4 Nb. Through its 5 O, Nb shares edges with 2 Eu and 1 Nb, and corners with 4 Eu and 1 Nb (Nb–O–Nb 180°).", "The crystal lies 77 meV per atom above another structure of this formula, one built by analogy with a form of Sr₂Nb₂O₇, in space group Cmc2_1. That structure has a formation energy of −3.191 eV per atom and 13.6 Å³ per atom, and is listed with 22 atoms in its primitive cell. On its own mesh of k-points, that structure's gap is zero in r²SCAN (a full calculation may find another magnetic order, and a gap that differs by about 1 eV).", "The band gap is indirect, from the zone-boundary point k = (0, 0, 0.5) to a point near k = (0.47, 0, 0.41). Both edges of the gap belong to the majority spin. The least direct gap within one spin lies at a point near k = (0.45, 0, 0.4). r²SCAN puts europium's filled 4f states too high, so the real gap may be much wider than r²SCAN's. Here k is in the reciprocal axes of the conventional cell."]}, "run_times": {"relaxation_and_ground_state": ["The learned potential PET-OMat, first guess at the structure, which DFT may not use (11 atoms): 9 s on 4 vCPUs (AMD EPYC).", "r²SCAN single point, 4 runs (11 atoms, spin-polarised): from 19 s to 29 s (both of those: 96 k-points, light settings) on 4 vCPUs (Intel Xeon), summing to 97 s.", "r²SCAN single point, 17 runs (spin-polarised): from 12 s (11 atoms, 144 k-points, light settings) to 55 s (44 atoms, 60 k-points) on 16 vCPUs (Intel Xeon), summing to 6.5 min.", "r²SCAN relaxation (11 atoms, 96 k-points, spin-polarised, 6 steps): 26 s on 16 vCPUs (Intel Xeon).", "r²SCAN single point with band energies, 2 runs (11 atoms, 240 k-points, spin-polarised): 18 s (bands at 33 k-points) and 39 s (bands at 207 k-points) on 16 vCPUs (Intel Xeon).", "Together these used 2.2 vCPU-hours."]}}